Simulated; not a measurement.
{"formula": "FeAl4O7", "space_group": "Cmcm", "property": "magnetic ground state among collinear orders", "method": {"name": "r²SCAN+U (U = 2.5 eV on Fe)", "program": "dft", "known_error": "On oxides and halides with a U in our tests, it told rightly whether a magnet has a net moment or is an antiferromagnet in 158 of 184, missed measured ordered moments by 0.3 μB on average, and gave an order to 10 of 11 that really have none. Its competing phases and elements may have used any of our builds. Put on one zero, their energies agreed within 0.13 meV per atom in nine of ten, but about one magnetic run in fifty ended in another state."}, "notes": ["The moments are spins alone, and a site's is that within a sphere whose radius is about 0.4 of its atom's shortest bond.", "In our tests on oxides, the gap in r²SCAN with a U missed measured ones by 0.5 eV on average, and was about as often too wide as too narrow."], "caution": "Some of these results are doubtful; see the notes after them.", "values": {"magnetic_order": "antiferromagnetic", "kind_of_order_is_decided_in_this_method": true, "net_moment_μB_per_formula_unit": 0.0, "site_moments_μB": {"Fe": [3.46, -3.46]}, "list_of_orders": [{"order": "the ground state's order (spins opposed in half of the Fe–Fe pairs at 4.58 Å, half at 4.81 Å, none at 7.27 Å and all at 7.30 Å)", "energy_meV_per_magnetic_atom": -1.3}, {"order": "spins opposed in half of the Fe–Fe pairs at 4.58 Å, half at 4.81 Å, none at 7.27 Å and none at 7.30 Å", "energy_meV_per_magnetic_atom": -1.3}, {"order": "spins opposed in half of the Fe–Fe pairs at 4.58 Å, half at 4.81 Å, all at 7.27 Å and half at 7.30 Å", "energy_meV_per_magnetic_atom": -1.3}, {"order": "spins opposed in all of the Fe–Fe pairs at 4.58 Å, all at 4.81 Å, none at 7.27 Å and all at 7.30 Å", "energy_meV_per_magnetic_atom": -0.4}, {"order": "parallel spins", "energy_meV_per_magnetic_atom": 0}]}, "structure": {"cell": {"a": 12.672, "b": 7.267, "c": 5.954}, "sites": [["Fe", "4c", 0, 0.2601, 0.25], ["Al", "8e", 0.3076, 0, 0], ["Al", "8g", 0.1134, 0.8404, 0.25], ["O", "4c", 0, 0.975, 0.25], ["O", "8g", 0.2301, 0.9805, 0.25], ["O", "16h", 0.1155, 0.3013, 0.5116]], "relaxed_in": "r²SCAN+U (U = 2.5 eV on Fe)", "starting_structure": "a calculated one from the Alexandria database"}, "ground_state": {"method": "r²SCAN+U", "program": "dft", "energy_above_hull_meV_per_atom": 81}, "notes_on_the_results": {"notes": ["By their coarse meshes of k-points, the list's energies can be several meV off.", "In a separate calculation of its elastic constants at 0 K, a strain lowered the structure's energy, so it came out mechanically unstable. These values are for it undistorted.", "Spins are opposed in half of the Fe–Fe pairs at 4.58 Å and in half at 4.81 Å.", "This is the lowest state found from ten collinear starts. The list's distances and energies, per Fe, are from rougher runs with fewer k-points, on the structure relaxed from parallel spins. With the full k-points, and relaxed only where that promised a gain, this state lies 1.3 meV per Fe below parallel spins. Relaxing this order promised next to no gain, so its structure is the one to which the parallel start relaxed. The list leaves out further states, from −0.4 up.", "The electrons with a U may settle in several states, and this is the lowest that a search found in this cell."]}}